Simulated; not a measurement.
{"formula": "Hf3Pd2CuAl3", "space_group": "P-62m", "property": "optical response and colour of a metal", "method": {"name": "r²SCAN", "program": "dft", "known_error": "In our tests on 21 metals, its reflectance near 633 nm missed the measured one by 4 percentage points in the median, but by 19 to 28 in copper, TiN and AuAl₂, and in an earlier test by 38 in VN."}, "notes": ["The spectrum is that of independent particles, without local fields or spin–orbit coupling. The free electrons' damping isn't calculated, but taken as 0.1 eV. The transitions between bands are smeared by 0.1 eV, and their lifetimes, which would smooth peaks and dips, are left out.", "A reflectance is a flat surface's at normal incidence, and the colour is that of its mirror reflection in daylight. They and ε are means over polarisations. The film is free-standing and has that mean ε, and the sunlight is AM1.5G. The sphere is far smaller than the wavelength, and a value for a range is a mean over photon energy.", "The lowest plasmon is taken as the first energy at which ε₁ rises through zero with an ε₂ under 2, or under 5 if that zero is sharp. The strongest peak of energy loss can lie far higher. Over 8 eV ε₁ often grazes zero, so the plasmon can be many eV wide, and another zero could have counted. Its energy hasn't been tested against measurement."], "structure": {"cell": {"a": 7.06, "c": 3.526}, "sites": [["Hf", "3f", 0.3984, 0, 0], ["Pd", "2d", "1/3", "2/3", 0.5], ["Cu", "1a", 0, 0, 0], ["Al", "3g", 0.7514, 0, 0.5]], "relaxed_in": "r²SCAN", "starting_structure": "a calculated one from the Alexandria database"}, "values": {"unscreened_plasma_energy_of_free_electrons_eV": 2.96, "least_unscreened_plasma_energy_over_polarisations_eV": 1.99, "polarisation_of_plasmon_and_onset": "along c", "lowest_plasmon_eV": 15.98, "interband_onset_eV": null, "reflectance_percent": {"450 nm": 57, "550 nm": 56, "633 nm": 60, "650 nm": 59}, "permittivity_at_633_nm": {"ε1": 0.39, "ε2": 28}, "interband_ε2": {"0.5 eV": 34, "0.75 eV": 43, "1 eV": 47, "1.25 eV": 33, "1.5 eV": 31, "2 eV": 28, "3 eV": 13, "5 eV": 9.8}, "colour_CIELAB": {"L*": 80, "a*": 3, "b*": 0, "C*": 3}, "sunlight_absorbed_by_an_opaque_piece_percent": 41, "daylight_through_a_10_nm_film_percent": 19, "width_of_hyperbolic_range_eV": 0.0, "absorption_of_a_small_sphere_in_water_um2_per_um3": {"400 to 700 nm": 14, "700 to 1350 nm": 3.9}, "mean_interband_ε2_from_800_to_2500_nm": 39}, "ground_state": {"method": "r²SCAN", "program": "dft", "energy_above_hull_meV_per_atom": 36, "magnetic_order": "none"}, "notes_on_the_results": {"notes": ["The free electrons' plasma energy is 2.96 eV (2.0 across c and 4.3 along c). The plasmon is given for light polarised along c, where the crystal conducts best. That polarisation's ε₁ first rises through zero at 0.72 eV, but with an ε₂ of 49 that is too damped to count as a plasmon. The lowest zero that is sharp, or has little loss, is the plasmon at 15.98 eV.", "Up to 8 eV, the mean ε₂ of the transitions between bands has a local peak of 57 at 0.9 eV. For light polarised along c, the ε₂ of the transitions between bands is already over 1 at 0.3 eV, the lowest energy that is looked at, so no onset is given. A clear window, in which it stays under 1 just above the plasmon, is looked for only where the plasmon lies under 5 eV.", "At 633 nm, by axis, ε is 3.7 + 31i across c and −6.1 + 22i along c.", "The absorption of a small sphere of it in water has no strong, clear peak between 0.5 and 5 eV, but rises to 51 μm² per μm³ by 5 eV. The sphere's plasmon needs ε₁ near −3.5 and a small ε₂.", "From 0.87 eV to 2.06 eV, ε₁ is negative for one polarisation and positive for another, and that is the widest of several such stretches. But to count as hyperbolic it has to be larger in size than ε₂ in both, and no such range is 0.05 eV wide. Within that stretch it comes nearest at 1.04 eV, where ε is 15 + 43i across c and −17 + 46i along c."]}, "run_times": {"this_property": ["r²SCAN single point with independent-particle optics (9 atoms, 432 k-points, 143 bands, k·p interpolation between the k-points): 2.0 min on 4 vCPUs (AMD EPYC)."]}}